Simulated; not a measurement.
{"formula": "Ce4WO10", "space_group": "I4/m", "property": "refractive index and optical absorption", "method": {"name": "r²SCAN+U by independent particles, moved to HSE06's gap, without excitons, local fields, phonons or spin–orbit coupling", "program": "dft", "known_error": "We have no test on magnets, and in our tests on 54 other crystals with direct gaps over 1.2 eV, it missed the refractive index measured below the gap by 3% on average."}, "notes": ["In a magnet one shift for all transitions is crude, and those within an ion's own shell, which colour many such crystals, are missing. If p, d or f levels of W form a band edge, spin–orbit coupling mixes them, which can brighten a weak or forbidden transition, though not one that parity forbids. r²SCAN+U misplaces the f levels of Ce, so the transitions from or to them are unreliable.", "Spin–orbit coupling, which is left out, may change the gap and this spectrum.", "The onsets share the error of HSE06's gap. In our one test on a magnet of a 4d or 5d metal HSE06's gap was about 2 eV wider than the measured one, and in 44 magnetic insulators of 3d metals it missed by 0.7 eV on average.", "Coordinates of k are in the reciprocal axes of the conventional cell.", "The remaining notes are on the crystal's structure and ground state.", "The gap in r²SCAN+U may be too narrow, but a U on Mo or W can also open a gap in a crystal that is really a metal.", "The magnetic orders were compared without spin–orbit coupling, which is strong on W, and can change which is lowest.", "r²SCAN+U can choose the wrong magnetic order, or give one to a crystal that really has none."], "caution": "Some of these results are doubtful; see the notes after them.", "structure": {"cell": {"a": 8.451, "c": 5.349}, "sites": [["Ce", "8h", 0.2028, 0.399, 0], ["W", "2a", 0, 0, 0], ["O", "4d", 0, 0.5, 0.25], ["O", "16i", 0.0977, 0.1895, 0.2375]], "relaxed_in": "r²SCAN+U (U = 1 eV on Ce and 3 eV on W)", "starting_structure": "a calculated one from the Alexandria database"}, "values": {"refractive_index_at_long_wavelengths": 2.59, "electronic_permittivity": 6.71, "refractive_index_at_589_nm": 2.71, "refractive_index_at_589_nm_by_polarisation": {"across c": 2.67, "along c": 2.8}, "birefringence_at_long_wavelengths": 0.008, "birefringence_at_589_nm": 0.131, "abbe_number": null, "onset_of_direct_absorption_at_1_per_μm_eV": 1.53, "onset_above_band_gap_eV": 0.19, "onset_of_direct_absorption_at_10_per_μm_eV": 2.82, "direct_absorption_at_589_nm_per_μm": 7.2, "efficiency_of_an_ideal_solar_cell_0.5_μm_thick_by_direct_absorption_percent": 24.9}, "ground_state": {"method": "r²SCAN+U", "program": "dft", "energy_above_hull_meV_per_atom": 116, "magnetic_order": "ferromagnetic"}, "notes_on_the_results": {"notes": ["Every transition is moved up by 0.15 eV, which makes the least direct gap 1.40 eV, as in HSE06. The band gap in HSE06 is 1.33 eV, and without phonons nothing is absorbed between the two.", "The transition across r²SCAN+U's least direct gap, at the zone-boundary point k = (0.5, 0.5, 0), is forbidden or nearly so: its Kane energy 2|p|²/m is under 0.01 eV. The first transition at that point whose mean Kane energy is 1 eV or more lies 2.21 eV higher.", "Up to 8 eV, the mean ε₂, smoothed by 0.1 eV, has peaks of 1.9 at 2.0 eV, 7.5 at 3.2 eV and 4.7 at 6.7 eV.", "Light of 589 nm lies above the direct gap, so the index there is the real part of a complex one, which we haven't tested and which can change fast with the wavelength. The mean index rises by 0.1384 from 656 to 486 nm, for an Abbe number of 12.3, which doesn't count, since the crystal absorbs at or near those wavelengths.", "Sunlight (AM1.5G) offers 35.2 mA/cm² above the band gap of 1.33 eV, of which a film 500 nm thick on a mirror, with no reflection at its front, absorbs 26.3 by direct transitions. With only the radiative loss of a perfect absorber with that gap, a film's efficiency would be 24.9%.", "HSE06 can hold up moments and open a false gap in a compound of a 4d or 5d metal that is really a metal, as many ruthenates and molybdates are."]}, "run_times": {"this_property": ["HSE06 single point with band energies, 2 runs (15 atoms, 45 k-points, bands at 7 k-points, spin-polarised): 2.2 to 3.2 min each on 16 vCPUs.", "PBEsol+U single point, 2 runs (15 atoms, 3×3×3 k-mesh, spin-polarised): 16 s each on 4 vCPUs (Intel Xeon).", "PBEsol+U search for the lowest filling of the orbitals (15 atoms, 3×3×3 k-mesh, spin-polarised, light settings): 23 s on 4 vCPUs (Intel Xeon).", "r²SCAN+U single point with independent-particle optics, 2 runs (15 atoms, 256 k-points, spin-polarised): 49 s (1 k-point for the optics, 73 empty bands) and 6.7 min (96 empty bands, k·p interpolation between the k-points) on 16 vCPUs (Intel Xeon).", "Together these used 3.5 vCPU-hours."]}}